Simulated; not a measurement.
{"formula": "La3Au3Bi4", "space_group": "I-43d", "property": "point defect", "of": {"defect": "interstitial La"}, "method": {"name": "r²SCAN+rVV10 supercell at one k-point, searched from several starting structures in PBEsol, corrected for its size, and set against HSE06's band edges", "program": "VASP 6.6.1, with our DFT code for the band edges and the permittivity, and pydefect 0.10.1 for the correction"}, "notes": ["Charges from +4 to −3 were calculated, in a supercell of 60 atoms whose images lie 10.3 Å apart. There, at one mean-value k-point, away from Γ, VASP relaxed 20 defect structures with PBEsol, and then, with r²SCAN+rVV10, the best at each charge that the defect held. A relaxation stops, often at its first step in the second functional, once it is predicted to gain under 4 meV more in the first or 8 meV in the second, and that gain is counted. One that runs out of steps may have up to 50 meV left. The size correction (after Kumagai and Oba) uses a static permittivity of 34.", "The remaining notes are on the crystal's structure and ground state.", "The ground state's band edges weren't searched for again with spin–orbit coupling, so its gap with that may be too wide. The ground state's two gaps alone don't show whether spin–orbit coupling has inverted the bands.", "Without spin–orbit coupling, the gap in r²SCAN+rVV10 of a compound of Pb, Bi or Po can be far wider than the real one, as it is in PbTe and Bi₂Te₃.", "With spin–orbit coupling a gap in r²SCAN+rVV10 is usually too narrow, unless the bands are inverted, so it needn't be nearer the real one than the gap without."], "caution": "Some of these results are doubtful; see the notes after them.", "values": {"host_band_gap_eV": 0.77, "stable_charges": null, "transition_levels": [{"charges": "+4/+3", "above_valence_band_eV": null, "below_conduction_band_eV": null}, {"charges": "+3/+2", "above_valence_band_eV": 0.66, "below_conduction_band_eV": 0.11}, {"charges": "+2/+1", "above_valence_band_eV": null, "below_conduction_band_eV": null}], "formation_energy_with_fermi_level_at_valence_band_top_eV": {"+4": null, "+3": 3.27, "+2": 3.93, "+1": null}, "formation_energy_with_fermi_level_in_mid_gap_eV": null, "growth_for_these_energies": {"favours_the_defect": "most", "chemical_potentials_from_elements_at_0_K_eV": {"La": -1.99}, "in_equilibrium_with": ["solid LaBi from the Materials Project", "solid LaAu₃ from our own calculations"]}, "opposite_growth": {"chemical_potentials_from_elements_at_0_K_eV": {"La": -3.12}, "in_equilibrium_with": ["elemental Bi", "solid LaAu₆ (structure by analogy)"], "adds_to_formation_energy_eV": 1.13}, "unpaired_electrons": {"+4": 1, "+3": null, "+2": 1}}, "structure": {"cell": {"a": 10.334}, "sites": [["La", "12a", 0.375, 0, 0.25], ["Au", "12b", 0.875, 0, 0.25], ["Bi", "16c", 0.0874, 0.0874, 0.0874]], "relaxed_in": "r²SCAN+rVV10", "starting_structure": "a calculated one from the Materials Project"}, "ground_state": {"method": "r²SCAN+rVV10", "program": "our DFT code", "energy_above_hull_meV_per_atom": 0, "magnetic_order": "none"}, "notes_on_the_results": {"notes": ["Aligned by the mean electrostatic potential, HSE06's valence-band top lies 0.11 eV below r²SCAN+rVV10's, and its conduction-band bottom 0.09 eV above r²SCAN+rVV10's, whose gap is 0.58 eV with the supercell's settings. These values leave out spin–orbit coupling, which narrows the ground state's gap by 0.20 eV. Unless it is said below, a deep level stays put while those edges move, so its depth changes by that edge's shift.", "The level (+2/+1) isn't given: a further electron may well be held like the one before it, but this method can't show how deeply. It isn't known whether the defect can turn negative. At a charge of +2 the electron has a wide orbital made of the band's own states, so that electron's energy is counted from the conduction-band bottom, and moves with it from r²SCAN to HSE06.", "At a charge of +3, it has 5 Bi at 3.05 to 3.63 Å, 5 Au at 3.21 to 3.59 Å and 3 La at 3.32 to 3.40 Å, and one Bi atom has moved 1.9 Å away from it. At a charge of +2, with one unpaired electron and 42% of the atoms' spin on two La, it has 5 Bi at 3.06 to 3.67 Å, 6 Au at 3.21 to 3.69 Å and 3 La at 3.27 to 3.38 Å, and one Bi atom has moved 1.9 Å away from it. At a charge of +4, with one unpaired electron and 32% of the atoms' spin on three La and one Bi, it has 5 Bi at 3.07 to 3.61 Å, 6 Au at 3.24 to 3.68 Å and 3 La at 3.31 to 3.36 Å, and one Bi atom has moved 1.9 Å away from it.", "From its element at 0 K, whatever else that would form, it costs 1.99 eV less.", "The following capture's numbers are only for information, and aren't settled, since the energy of one of its two charges isn't. At a charge of +4 the defect can capture an electron from the conduction-band bottom, which frees 0.46 eV. The atoms then move, by 2.0 amu^½ Å in mass-weighted distance, and give 0.04 eV to phonons, so the emission peaks at 0.43 eV. They relax too little within the cell for the phonons' energy to be told from noise, but by a classical estimate the band is 0.10 eV wide at half its height at 300 K. As it came, that energy is 11 meV, for a Huang–Rhys factor of 3.2, which is only for information. The two states' parabolas cross 1.3 eV up, which is the classical barrier to capture without light. Any error in HSE06's gap passes into these energies.", "Where La has a partly filled d or f shell, its levels are less sure, since r²SCAN misplaces such a shell. The spin isn't settled, since with two unpaired electrons the charge of +3 lies only about 0.06 eV higher than with none. Much of the conduction-band bottom lies on La, whose 4f levels r²SCAN+rVV10 misplaces, so the defect's levels are less sure than usual.", "These further numbers aren't settled. By r²SCAN+rVV10's own states, at +4, +3, +2, +1, 0, −1, −2 and −3, (+2/+1) lies 0.01 eV inside the conduction band, and (+1/0) lies 0.12 eV inside the conduction band. A carrier in a wide orbital is counted from its band edge there, and moves with it from r²SCAN to HSE06. The energy of so spread an electron depends on the cell. At its one k-point, the perfect crystal's lowest empty level lies 0.35 eV above the conduction-band bottom.", "A separate search, for the crystal's doping limits, found this defect lower, with a formation energy at the valence-band top of 2.72 eV at a charge of +4. So which charges are stable isn't settled, nor is any level or energy that this undercuts. Whether a charge more negative than +1 is stable isn't known, since that turns on an energy that this method can't give.", "These numbers aren't settled, and are only for information. The charges that came out stable are +4, +3, +2, +1 and 0. With the Fermi level at the valence-band top, the formation energy came out at 2.95 eV at a charge of +4, 4.69 eV or less at +1, 5.46 eV or less at 0, 6.60 eV at −1, 7.67 eV at −2 and 9.38 eV at −3. A bound isn't a run's energy, but that of the next charge with a weakly bound carrier added. Counted from the valence-band top, the runs put the level (+4/+3) at 0.31 eV. In mid-gap the formation energy came out at 4.42 eV.", "The size correction reaches 1.6 eV, so the energy at a charge of +4 is less sure. Each charge's spin was chosen at a k-point that splits degenerate levels, and in PBEsol unless another came close there, so a higher one may be the true one. Only its likeliest places were calculated, so a lower one may have been missed. Only the nearest neighbours are listed, so longer bonds may be left out."], "on_the_method": {"known_error": "This sort of defect wasn't checked systematically, but donors' levels deeper than 0.1 eV were 0.4 eV from measured ones on average, and anion vacancies' 0.6 eV; formation energies were 0.5 eV off for Schottky and Frenkel pairs, nearly all in halides, and a like calculation of neutral oxygen vacancies was 0.8 eV off."}}, "run_times": {"this_property": ["Our DFT code, r²SCAN single point, 2 runs (20 atoms): 20 s (3×3×3 k-mesh) and 44 s (5×5×5 k-mesh) on 4 vCPUs (AMD EPYC).", "Our DFT code, r²SCAN single point with band energies, 2 runs (20 atoms, 4×4×4 k-mesh): 18 s (bands at 20 k-points) and 32 s (bands at 28 k-points) on 16 vCPUs (AMD EPYC).", "Our DFT code, r²SCAN single point with band energies (20 atoms, 4×4×4 k-mesh, bands at 12 k-points): 56 s on 4 vCPUs (AMD EPYC).", "Our DFT code, HSE06 single point with band energies (20 atoms, 3×3×3 k-mesh, bands at 3 k-points): 4.8 min on 16 vCPUs (AMD EPYC).", "Our DFT code, r²SCAN single point with band energies (20 atoms, 32 k-points, bands at 4 k-points): 32 s on 4 vCPUs (AMD EPYC).", "Our DFT code, r²SCAN DFPT Γ-point phonons, permittivity and Born charges with their ground state (20 atoms, 5×5×5 k-mesh, further k-points of its own for the field's response): 5.3 min on 16 vCPUs (AMD EPYC).", "pydefect, finite-size charge corrections, 29 runs: 2 to 3 s each on 4 vCPUs, summing to 64 s.", "Its runs, timed or not, include those on the perfect crystal, and any on an element, but not those behind its hull of competing phases."]}}